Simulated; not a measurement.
{"conductor": "Cu (fcc)", "boundary": "Σ73 (981)[-111] symmetric tilt boundary", "disorientation_deg": 11.6, "series": ["The resistance of grain boundaries in Cu (fcc): symmetric tilt about [-111]", "The resistance of the Σ73 (981)[-111] symmetric tilt boundary in cubic conductors"], "method": "Landauer transmission at zero bias between two semi-infinite perfect crystals, from plane-wave PAW DFT in our DFT code, in r²SCAN, PBEsol and LAK (the meta-GGA of Lebeda, Aschebrock and Kümmel), all on one structure. The junction's potential comes from a slab of 363 atoms, with about 15 Å or more of each crystal, k-points that span 38 Å or more, a Gaussian smearing of 0.1 eV and no search for lower electronic states. Each crystal's potential comes from a bulk run of its own. The plane waves fade out smoothly around 450 eV in r²SCAN, 360 eV in PBEsol and 570 eV in LAK. The conductance per area, G, is averaged over the electrons' energies at 300 K, with the atoms at rest, and is summed over 1,158 inequivalent k-points in r²SCAN, which the program refined. With G₁ and G₂ the perfect crystals' ballistic conductances, the specific resistance is 1/G − (1/G₁ + 1/G₂)/2, a formula that takes the arriving electrons' directions to be randomised. 1 fΩ m² is 10⁻¹⁵ Ω m². In r²SCAN, PBEsol and LAK we left out the program's second self-consistent run, at 300 K and on refined k-points.", "structure_found_by": "The clean boundary is flat, ordered and at 0 K. 8,282 trials on interatomic potentials, ranked by the learned potential PET-MAD, proposed its forms. r²SCAN relaxed the best in a periodic bicrystal, whose boundaries are about 12 Å apart, and this is the lowest that ended soundly, or the simplest that ties with it. It was then set between two perfect crystals at r²SCAN's lattice, which were held at the offset of that bicrystal's grains, and r²SCAN relaxed the 24 Å between them again, in a slab with about 7 Å or more of each.", "tests": "On 15 ordered grain boundaries in 11 conductors, 25 Å of each crystal in the slab changed the resistance by at most 0.5%. Relaxing a region about 10 Å thicker around each of those boundaries changed its resistance by at most 2%. As a second code, SIESTA with TBtrans repeated 200 of our smaller ordered boundaries in PBEsol, on the same structures and by the same formula. Of those, 95 had a guest, and 183 were drawn at random. It gave no result on 2 more. Our DFT code's whole resistance differed from SIESTA's by a median 1.3%, and by at most 20%.", "lab_check": "This method missed its lab check. As a share of what measured polycrystals show for each boundary crossed, which is itself uncertain by up to twofold, the median resistance of clean coincidence boundaries was about 90% in Al, 20% in Cu and 20% in Ni. Against less certain measurements it was about 50% in Au and 80% in Mo. Aluminium's coherent twin resisted 9 times as much as in its one measurement, in each of two programs. Earlier studies by this method missed too, as real boundaries in bulk metals resisted more than the calculated ones.", "doubts": ["Some of these results are doubtful; see the notes after them."], "results": {"r²SCAN": {"specific_resistance_fOhm_m2": 0.0554, "conductance_per_fOhm_m2": 1.099, "perfect_crystal's_ballistic_conductance_per_fOhm_m2": 1.17, "percent_of_channels_reflected": 6.09, "program's_estimate_of_the_k_sum's_error_in_the_conductance_percent": 0.3}, "PBEsol": {"specific_resistance_fOhm_m2": 0.0554, "conductance_per_fOhm_m2": 1.1, "perfect_crystal's_ballistic_conductance_per_fOhm_m2": 1.17, "percent_of_channels_reflected": 6.09, "program's_estimate_of_the_k_sum's_error_in_the_conductance_percent": 0.3}, "LAK": {"specific_resistance_fOhm_m2": 0.0565, "conductance_per_fOhm_m2": 1.095, "perfect_crystal's_ballistic_conductance_per_fOhm_m2": 1.17, "percent_of_channels_reflected": 6.19, "program's_estimate_of_the_k_sum's_error_in_the_conductance_percent": 0.2}}, "range_across_methods_as_percent_of_their_mean": 2.1, "resistivity_that_one_such_boundary_across_a_line_every_10_nm_would_add_uOhm_cm": {"r²SCAN": 0.554, "PBEsol": 0.554, "LAK": 0.565}, "the_boundary": {"about": "In r²SCAN, for the clean boundary in the periodic bicrystal. A bond joins atoms within 3.05 Å. An atom is disturbed if its neighbours lie, as a root mean square, over a tenth of the shortest bond from their places in either grain. The grains are distorted even in their middles, so the bicrystal's two boundaries interact. ", "lattice_constants_A": [3.576, 3.576, 3.576], "energy_J_m2": 0.607, "excess_volume_A3_per_A2": 0.16, "repeat's_area_A2": 77.2, "the_boundary's_plane_is": "no mirror or glide plane", "disturbed_atoms_per_nm2": 31.1, "net_bonds_missing_per_nm2": 3.9, "shortest_distances_A": {"bicrystal": {"Cu–Cu": 2.29}, "bulk": {"Cu–Cu": 2.53}}}, "its_electrons": {"method": "r²SCAN", "percent_reflected_at_0.15_eV_below_the_Fermi_level_at_it_and_0.15_eV_above": [5.8, 6.1, 6.4], "least_and_most_Bader_charge_e": {"between_the_crystals": {"Cu": [-0.04, 0.05]}, "in_the_lower_crystal": {"Cu": 0.0}}}, "structure": {"repeat_in_the_plane_A": [[6.1932, 0.0, 0.0], [-2.0644, 12.4721, 0.0]], "lower_crystal": {"fills_the_heights_below_A": -0.274, "vectors_A": [[-6.1932, 0.0, 0.0], [2.0644, -12.4721, 0.0], [-2.0644, 1.4522, 0.148]], "atoms_A": [["Cu", -1.035, 10.644, 5.718]]}, "atoms_between_A": [["Cu", 5.15, 2.439, -0.207], ["Cu", 3.089, 3.895, -0.058], ["Cu", 1.034, 5.351, 0.092], ["Cu", -1.022, 6.805, 0.24], ["Cu", 3.11, 8.256, 0.397], ["Cu", 1.037, 9.706, 0.542], ["Cu", -1.037, 11.153, 0.688], ["Cu", 5.147, 0.13, 0.834], ["Cu", 3.075, 1.582, 0.981], ["Cu", 1.012, 3.036, 1.126], ["Cu", 5.154, 4.494, 1.27], ["Cu", 3.11, 5.956, 1.426], ["Cu", 1.061, 7.413, 1.576], ["Cu", -1.009, 8.859, 1.735], ["Cu", 3.102, 10.301, 1.876], ["Cu", 1.017, 11.747, 2.018], ["Cu", 1.001, 0.72, 2.162], ["Cu", 5.125, 2.172, 2.3], ["Cu", 3.072, 3.635, 2.441], ["Cu", 1.035, 5.099, 2.587], ["Cu", -1.0, 6.562, 2.743], ["Cu", 3.144, 8.017, 2.934], ["Cu", 1.059, 9.461, 3.075], ["Cu", -1.036, 10.893, 3.219], ["Cu", 3.065, 12.333, 3.356], ["Cu", 3.047, 1.311, 3.49], ["Cu", 0.984, 2.766, 3.622], ["Cu", 5.136, 4.233, 3.754], ["Cu", 3.114, 5.712, 3.918], ["Cu", 1.091, 7.178, 4.081], ["Cu", -0.975, 8.62, 4.287], ["Cu", 3.118, 10.05, 4.426], ["Cu", 1.01, 11.486, 4.557], ["Cu", 0.978, 0.447, 4.688], ["Cu", 5.094, 1.897, 4.804], ["Cu", 3.041, 3.367, 4.924], ["Cu", 1.016, 4.842, 5.054], ["Cu", -0.994, 6.32, 5.217], ["Cu", 3.189, 7.79, 5.507], ["Cu", 1.088, 9.23, 5.639], ["Cu", -1.031, 10.639, 5.787], ["Cu", 3.053, 12.066, 5.905], ["Cu", 3.024, 1.04, 6.011], ["Cu", 0.952, 2.493, 6.112], ["Cu", 5.101, 3.964, 6.214], ["Cu", 3.087, 5.461, 6.37], ["Cu", 1.103, 6.947, 6.536], ["Cu", -0.932, 8.396, 6.895], ["Cu", 3.139, 9.809, 7.025], ["Cu", 1.007, 11.243, 7.134], ["Cu", 0.964, 0.194, 7.239], ["Cu", 5.072, 1.638, 7.317], ["Cu", 3.006, 3.101, 7.395], ["Cu", 0.967, 4.578, 7.485], ["Cu", 5.15, 6.061, 7.624], ["Cu", 3.24, 7.584, 8.174], ["Cu", 1.124, 9.029, 8.267], ["Cu", -1.028, 10.417, 8.406], ["Cu", 3.043, 11.84, 8.493], ["Cu", 3.01, 0.817, 8.557], ["Cu", 0.927, 2.268, 8.613], ["Cu", 5.052, 3.728, 8.668], ["Cu", 3.002, 5.2, 8.765], ["Cu", 1.022, 6.695, 8.886], ["Cu", -0.861, 8.245, 9.63], ["Cu", 3.151, 9.62, 9.695], ["Cu", 0.998, 11.061, 9.758], ["Cu", 0.954, 0.018, 9.818], ["Cu", 5.058, 1.466, 9.852], ["Cu", 2.973, 2.921, 9.882], ["Cu", 0.892, 4.395, 9.918], ["Cu", 5.002, 5.875, 9.979], ["Cu", 3.299, 7.51, 11.045], ["Cu", 1.16, 8.949, 11.047], ["Cu", -1.037, 10.298, 11.088], ["Cu", 3.033, 11.717, 11.108], ["Cu", 3.004, 0.704, 11.118], ["Cu", 0.912, 2.165, 11.126], ["Cu", 5.013, 3.626, 11.136], ["Cu", 2.918, 5.094, 11.15], ["Cu", 0.86, 6.585, 11.169], ["Cu", 4.957, 5.862, 12.333], ["Cu", 0.874, 4.365, 12.359], ["Cu", 2.966, 2.889, 12.374], ["Cu", 5.057, 1.435, 12.388], ["Cu", 0.953, -0.015, 12.404], ["Cu", 0.995, 11.014, 12.434], ["Cu", 3.148, 9.579, 12.466], ["Cu", -0.833, 8.233, 12.494], ["Cu", 0.958, 6.624, 13.448], ["Cu", 2.965, 5.132, 13.537], ["Cu", 5.035, 3.671, 13.604], ["Cu", 0.92, 2.212, 13.642], ["Cu", 3.008, 0.756, 13.678], ["Cu", 3.04, 11.776, 13.724], ["Cu", -1.03, 10.354, 13.791], ["Cu", 1.139, 8.975, 13.916], ["Cu", 3.263, 7.532, 13.968], ["Cu", 5.105, 5.966, 14.683], ["Cu", 0.941, 4.49, 14.797], ["Cu", 2.994, 3.015, 14.864], ["Cu", 5.068, 1.557, 14.924], ["Cu", 0.961, 0.113, 14.987], ["Cu", 1.006, 11.163, 15.078], ["Cu", 3.148, 9.726, 15.172], ["Cu", -0.909, 8.321, 15.291], ["Cu", 1.09, 6.852, 15.762], ["Cu", 3.064, 5.357, 15.923], ["Cu", 5.086, 3.862, 16.066], ["Cu", 0.944, 2.396, 16.15], ["Cu", 3.019, 0.945, 16.234], ["Cu", 3.052, 11.971, 16.325], ["Cu", -1.026, 10.546, 16.433], ["Cu", 1.104, 9.147, 16.581], ["Cu", 3.211, 7.706, 16.702], ["Cu", 5.194, 6.222, 17.064], ["Cu", 1.004, 4.739, 17.222], ["Cu", 3.03, 3.261, 17.337], ["Cu", 5.087, 1.79, 17.446], ["Cu", 0.975, 0.343, 17.55], ["Cu", 1.012, 11.388, 17.673], ["Cu", 3.13, 9.954, 17.796], ["Cu", -0.957, 8.53, 17.936], ["Cu", 1.104, 7.088, 18.183], ["Cu", 3.112, 5.615, 18.353], ["Cu", 5.129, 4.129, 18.519], ["Cu", 0.975, 2.659, 18.641], ["Cu", 3.04, 1.204, 18.763], ["Cu", 3.063, 12.227, 18.888], ["Cu", -1.031, 10.793, 19.018], ["Cu", 1.073, 9.368, 19.163], ["Cu", 3.165, 7.926, 19.298], ["Cu", -0.99, 6.468, 19.515], ["Cu", 1.035, 4.999, 19.674], ["Cu", 3.065, 3.53, 19.814], ["Cu", 5.117, 2.064, 19.951], ["Cu", 0.996, 0.612, 20.084], ["Cu", 1.018, 11.644, 20.224], ["Cu", 3.112, 10.201, 20.361], ["Cu", -0.992, 8.763, 20.504], ["Cu", 1.078, 7.318, 20.677], ["Cu", 3.119, 5.859, 20.834], ["Cu", 5.155, 4.392, 20.994], ["Cu", 1.009, 2.93, 21.135], ["Cu", 3.069, 1.475, 21.276], ["Cu", 5.144, 0.024, 21.419], ["Cu", -1.033, 11.05, 21.561], ["Cu", 1.05, 9.608, 21.705], ["Cu", 3.128, 8.161, 21.845], ["Cu", -1.006, 6.709, 22.009], ["Cu", 1.042, 5.251, 22.161], ["Cu", 3.089, 3.792, 22.307], ["Cu", 5.148, 2.335, 22.453], ["Cu", 1.021, 0.882, 22.6], ["Cu", 1.028, 11.905, 22.748], ["Cu", 3.102, 10.454, 22.893], ["Cu", -1.018, 9.006, 23.039], ["Cu", 1.05, 7.557, 23.191], ["Cu", 3.108, 6.104, 23.339], ["Cu", 5.164, 4.648, 23.491], ["Cu", 1.03, 3.192, 23.639]], "upper_crystal": {"fills_the_heights_above_A": 23.708, "vectors_A": [[6.1932, 0.0, 0.0], [-2.0644, 12.4721, 0.0], [2.0644, -1.4522, 0.148]], "atoms_A": [["Cu", 5.164, 1.828, 17.419]]}}, "notes_on_the_results": {"doubts": ["Its disturbed atoms lie in separate layers, or spread over more than 9 Å, so it may include a fault beside the named boundary, and its values are those of the whole.", "Few or none of the search's random starts led straight to this form, so a lower one may well exist.", "The bicrystal in which it was searched was distorted even in its grains' middles, so thicker grains may have another form.", "An atom moved by 0.2 Å in the last relaxation, so this form differs from the bicrystal's."]}, "run_times": ["r²SCAN relaxation between two leads, in our DFT code (255 atoms): 2,021 s on 32 vCPUs (Intel Xeon).", "r²SCAN transmission in our DFT code (363 atoms): 1,099 s on one H100.", "PBEsol transmission in our DFT code (363 atoms): 1,034 s on one H100.", "LAK transmission in our DFT code (363 atoms): 1,508 s on one H100."]}